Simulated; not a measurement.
{"formula": "HfPdPt2", "space_group": "P4/mmm", "property": "electric field gradients and quadrupole couplings", "method": {"name": "r²SCAN", "program": "our DFT code", "known_error": "These runs use's own PAW data, which differ from the ground state's."}, "notes": ["The gradients are for atoms at rest. Vzz is the tensor's principal value of largest size. A coupling is the size of eQVzz/h, for the isotope's tabulated quadrupole moment Q (Stone, IAEA, INDC(NDS)-0833, 2021).", "Spin–orbit coupling is left out, which can move the gradients at and beside Hf and Pt. In our tests it moved some heavy elements' by next to nothing, and Bi's in Bi₂Se₃ by over half.", "We haven't compared a gradient at Pt with measurement, so the known error doesn't cover it."], "caution": "Some of these results are doubtful; see the notes after them.", "structure": {"cell": {"a": 4.01, "c": 3.973}, "sites": [["Hf", "1a", 0, 0, 0], ["Pd", "1c", 0.5, 0.5, 0], ["Pt", "2e", 0, 0.5, 0.5]], "relaxed_in": "r²SCAN", "starting_structure": "a calculated one from the Open Quantum Materials Database"}, "values": {"sites": {"Hf": {"Vzz_1e21_V_per_m2": -4.4, "asymmetry": 0.0, "isotope": "177Hf", "quadrupole_coupling_size_MHz": 358, "highest_NQR_line_MHz": 76.8}, "Pd": {"Vzz_1e21_V_per_m2": -6.54, "asymmetry": 0.0, "isotope": "105Pd", "quadrupole_coupling_size_MHz": 104, "highest_NQR_line_MHz": 31.3}, "Pt": {"Vzz_1e21_V_per_m2": -12.8, "asymmetry": 0.53, "Vzz_axis": "at right angles to c"}}}, "ground_state": {"method": "r²SCAN", "program": "our DFT code", "energy_above_hull_meV_per_atom": 0, "magnetic_order": "none"}, "notes_on_the_results": {"notes": ["By Löwdin's projections in our DFT code, Pt's d orbitals hold 8.99 electrons, and dxy + dx²−y² − (dxz + dyz)/2 − dz² is −0.04, with z along the axis of Vzz. These counts move charge from anions to cations, so they compare only between sites with like neighbours, and to about 0.03 electron. A positive imbalance makes Vzz more positive, but uneven p orbitals, which aren't counted, often outweigh it.", "The gradient at Pd and Pt is what is left of large parts that cancel. In our repeats of gradients over 0.3 × 10²¹ V/m² that passed our other checks, our DFT code's and VASP's sizes differed by over a quarter at 3 of 36 sites of Pd.", "At Hf and Pd, a coarser mesh of k-points may change the gradient by up to a quarter, or by 0.04 × 10²¹ V/m² where it is small."]}, "run_times": {"this_property": ["Our DFT code, r²SCAN single point with electric field gradients (4 atoms, 15,200 k-points): 94 s on 4 vCPUs (Intel Xeon).", "Our DFT code, r²SCAN single point with electric field gradients on a coarser k-mesh as a check (4 atoms, 6,000 k-points): 46 s on 4 vCPUs (Intel Xeon).", "Our DFT code, r²SCAN single point (4 atoms, 3,168 k-points): 27 s on 4 vCPUs (AMD EPYC).", "Together these used 11 vCPU-minutes."]}}